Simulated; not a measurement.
{"formula": "LaS2", "space_group": "P2_1/c", "property": "dielectric response", "method": {"name": "r²SCAN perturbation theory, at 0 K", "program": "dft", "known_error": "In our tests against measurements, in r²SCAN, electronic permittivities of main-group and closed-shell compounds were typically 4% too high (65 crystals), and static ones under 20 were 4% off (85, mostly measured at room temperature)."}, "notes": ["In our tests on crystals that have gaps under 1.5 eV and no Pb or Bi, the electronic permittivity was up to 40% off.", "The indices and the reflectance, at normal incidence, hold well below the gap and above the vibrations, and the polarisability is by Clausius and Mossotti's relation. A single permittivity is a mean over directions, and the single index and the reflectance follow from the mean electronic permittivity. The principal indices are listed lowest first, and the birefringence is their spread.", "Tensors have x along a and y in the plane of a and b, and a Born tensor is that of the atom at its site's listed position, with a row for each direction of the field. An element's sites are numbered in the structure's order.", "The listed frequencies are harmonic, at Γ and transverse, with each degenerate set given once. Stability away from Γ wasn't calculated."], "caution": "Some of these results are doubtful; see the notes after them.", "values": {"static_permittivity": 19.0, "electronic_permittivity": 7.59, "ionic_permittivity": 11.4, "refractive_index": 2.75, "principal_refractive_indices": [2.626, 2.719, 2.91], "birefringence": 0.284, "reflectance_below_the_gap": 0.218, "electronic_polarisability_Å3_per_formula_unit": 11.5, "static_permittivity_tensor": [[16.8, 0, -0.3], [0, 19.8, 0], [-0.3, 0, 20.3]], "electronic_permittivity_tensor": [[6.9, 0, 0.09], [0, 7.4, 0], [0.09, 0, 8.47]], "born_charges_e": [{"site": "La", "mean": 4.19, "tensor": [[4.41, 0.39, 0.17], [0.25, 4.1, 0.33], [0.16, 0.01, 4.07]]}, {"site": "S1", "mean": -2.72, "tensor": [[-2.33, -0.02, -0.03], [0.08, -2.89, -0.21], [-0.07, -0.31, -2.95]]}, {"site": "S2", "mean": -1.47, "tensor": [[-2.08, -0.36, -0.14], [-0.35, -1.22, -0.73], [-0.09, -0.85, -1.12]]}], "infrared_active_frequencies_cm-1": [79, 84, 119, 123, 133, 146, 151, 154, 169, 197, 205, 224, 235, 261, 282], "permittivity_that_each_adds": [0.11, 0.45, 1.47, 1.02, 0.76, 1.3, 1.74, 0.29, 0.07, 2.34, 0.3, 0.64, 0.82, 0.01, 0.07], "other_optical_frequencies_cm-1": [68, 72, 82, 104, 151, 155, 163, 191, 214, 237, 244, 249, 251, 264, 285, 294, 408, 421], "highest_polar_longitudinal_frequency_cm-1": 298}, "structure": {"cell": {"a": 8.215, "b": 4.15, "c": 8.227, "beta": 90.09}, "sites": [["La", "4e", 0.2232, 0.2081, 0.3695], ["S", "4e", 0.1347, 0.7351, 0.1261], ["S", "4e", 0.4973, 0.65, 0.3954]], "relaxed_in": "r²SCAN", "starting_structure": "a calculated one from the Materials Project"}, "ground_state": {"method": "r²SCAN", "program": "dft", "energy_above_hull_meV_per_atom": 0, "magnetic_order": "none"}, "notes_on_the_results": {"notes": ["The k-mesh may be coarse for the vibrations. It wasn't refined further, since a small error in their forces would change the static permittivity by under 4%.", "The least direct gap is only 1.42 eV in r²SCAN, whose gaps are usually too narrow, so the electronic permittivity and the figures that follow from it may be too large. In our tests r²SCAN's ε∞ was 7% above measurement in GaAs, but 29% in Cu₂O, whose band edge has d states.", "Of the 11.4 that the ions add to the mean permittivity, 2.34 comes from the vibration at 197 cm⁻¹ (kinetic energy 71% S and 29% La), 1.74 from that at 151 cm⁻¹ (87% S and 13% La) and 1.47 from that at 119 cm⁻¹ (85% S and 15% La). The lowest vibration that adds 0.1 or more is at 79 cm⁻¹ (91% La), and adds 0.11. The polar vibrations' mean frequency, weighted by what each adds and taken over inverse squares, is 145 cm⁻¹.", "The lowest optical vibration's kinetic energy is 95% La, and the highest one's 100% S.", "The structure's symmetry forbids piezoelectricity.", "The remaining notes are on the crystal's structure and ground state.", "At its size, the gap in r²SCAN is typically 20 to 40% too narrow, by our tests, and can be under half the real one."]}, "run_times": {"this_property": ["r²SCAN DFPT Γ-point phonons, permittivity and Born charges with their ground state (12 atoms, 80 k-points, further k-points of its own for the field's response): 92 s on 16 vCPUs (AMD EPYC)."]}}